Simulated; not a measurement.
{"series": "Exchange of hydroxide, oxide or water for C₂H₅NO₂, to give Ta(V) with n × glycinate, at a net charge of 0", "what_changes": "the number of ligands, n", "about": "These values are gathered from the members' own records, and the series may have further members that aren't given here. A pair of members is compared in the methods that have both. The methods disagree on it if two put it in opposite orders, each by more than any stated margin, and it's otherwise too close to tell if one is within that margin. Signs are counted likewise. A percentage is null where the mean size is within the margin. Agreement between methods doesn't show that they're right.", "quantities": [{"quantity": "log₁₀ K of exchange, with 12 outer waters", "methods_and_checks": ["Single points in def2-TZVPD and SMD water, with any CCSD(T) in a local approximation (DLPNO) and near its basis limit, on B3LYP-D4's structures and vibrations of the lowest forms that a learned potential proposed, at 25 °C. Any CCSD(T) has ωB97M-V's outer waters. All methods share their arrangements, which scatter by about 6 kJ/mol a solute, so small differences between members may be chance. We found too few measured constants of this sort to check it. As a rough guide, this is the check of our binding constants. Against 553 binding constants that were measured, or follow from measured constants, ωB97M-V's values with 12 outer waters were 2.5 powers of ten off on average (50% of their mean size), with a mean error of +1.8.", "The local approximation can err more for a metal's oxo ions than for other species. On seven such reactions it was within 0.04 eV of canonical CCSD(T) for four, and off by 1.0, 2.2 and 2.3 powers of ten for the rest, the last being for HMnO₄'s pKa with no outer waters, which it puts at −2.0 against the canonical −4.3 (about 50% off)."], "members": [{"member": "n = 1", "note": "[TaO(OH)₃(H₂O)₂] + C₂H₅NO₂ ⇌ [TaO(C₂H₄NO₂)(OH)₂(H₂O)] + 2 H₂O.", "ωB97M-V": 3.0, "PBE0-D3(BJ)": 3.5, "r²SCAN-D4": 1.9, "CCSD(T)": 3.6}, {"member": "n = 2", "note": "[TaO(C₂H₄NO₂)(OH)₂(H₂O)] + C₂H₅NO₂ ⇌ [TaO(C₂H₄NO₂)₂(OH)(H₂O)] + H₂O.", "ωB97M-V": 0.3, "PBE0-D3(BJ)": -0.4, "r²SCAN-D4": -1.8, "CCSD(T)": 0.3}], "agreement": {"margin": 0.5, "all methods": {"on_each_member's_sign": {"agree": 1, "disagree": 0, "too_close_to_tell": 1}, "on_each_pair's_order": {"agree": 1, "disagree": 0}}, "PBE0-D3(BJ) against ωB97M-V": {"on_each_member's_sign": {"agree": 1, "disagree": 0, "too_close_to_tell": 1}, "on_each_pair's_order": {"agree": 1, "disagree": 0}, "mean_difference": -0.1, "mean_absolute_difference_as_percent_of_the_mean_size": 36.4, "mean_absolute_difference_in_changes_between_members_as_percent_of_their_mean_size": 44.4}, "r²SCAN-D4 against ωB97M-V": {"on_each_member's_sign": {"agree": 1, "disagree": 0, "too_close_to_tell": 1}, "on_each_pair's_order": {"agree": 1, "disagree": 0}, "mean_difference": -1.6, "mean_absolute_difference_as_percent_of_the_mean_size": 97.0, "mean_absolute_difference_in_changes_between_members_as_percent_of_their_mean_size": 37.0}, "CCSD(T) against ωB97M-V": {"on_each_member's_sign": {"agree": 1, "disagree": 0, "too_close_to_tell": 1}, "on_each_pair's_order": {"agree": 1, "disagree": 0}, "mean_difference": 0.3, "mean_absolute_difference_as_percent_of_the_mean_size": 18.2, "mean_absolute_difference_in_changes_between_members_as_percent_of_their_mean_size": 22.2}}}, {"quantity": "log₁₀ K of exchange, with no outer waters", "methods_and_checks": ["Single points in def2-TZVPD and SMD water, with any CCSD(T) in a local approximation (DLPNO) and near its basis limit, on B3LYP-D4's structures and vibrations of the lowest forms that a learned potential proposed, at 25 °C. Each species' form was chosen by ωB97M-V, allowing for outer waters, and so needn't be its lowest without them, or in another method. We found too few measured constants of this sort to check it. As a rough guide, this is the check of our binding constants. Against 553 binding constants that were measured, or follow from measured constants, ωB97M-V's values with no outer waters were 9.3 powers of ten off on average (185% of their mean size), with a mean error of +9.3.", "The local approximation can err more for a metal's oxo ions than for other species. On seven such reactions it was within 0.04 eV of canonical CCSD(T) for four, and off by 1.0, 2.2 and 2.3 powers of ten for the rest, the last being for HMnO₄'s pKa with no outer waters, which it puts at −2.0 against the canonical −4.3 (about 50% off)."], "members": [{"member": "n = 1", "note": "[TaO(OH)₃(H₂O)₂] + C₂H₅NO₂ ⇌ [TaO(C₂H₄NO₂)(OH)₂(H₂O)] + 2 H₂O.", "ωB97M-V": 6.5, "PBE0-D3(BJ)": 6.7, "r²SCAN-D4": 5.0, "LC-ωPBE-D3(BJ)": 7.2, "CCSD(T)": 7.1}, {"member": "n = 2", "note": "[TaO(C₂H₄NO₂)(OH)₂(H₂O)] + C₂H₅NO₂ ⇌ [TaO(C₂H₄NO₂)₂(OH)(H₂O)] + H₂O.", "ωB97M-V": 2.4, "PBE0-D3(BJ)": 1.7, "r²SCAN-D4": 1.2, "LC-ωPBE-D3(BJ)": 2.5, "CCSD(T)": 2.4}], "agreement": {"margin": 0.5, "all methods": {"on_each_member's_sign": {"agree": 2, "disagree": 0}, "on_each_pair's_order": {"agree": 1, "disagree": 0}}, "PBE0-D3(BJ) against ωB97M-V": {"on_each_member's_sign": {"agree": 2, "disagree": 0}, "on_each_pair's_order": {"agree": 1, "disagree": 0}, "mean_difference": -0.25, "mean_absolute_difference_as_percent_of_the_mean_size": 10.1, "mean_absolute_difference_in_changes_between_members_as_percent_of_their_mean_size": 22.0}, "r²SCAN-D4 against ωB97M-V": {"on_each_member's_sign": {"agree": 2, "disagree": 0}, "on_each_pair's_order": {"agree": 1, "disagree": 0}, "mean_difference": -1.35, "mean_absolute_difference_as_percent_of_the_mean_size": 30.3, "mean_absolute_difference_in_changes_between_members_as_percent_of_their_mean_size": 7.3}, "LC-ωPBE-D3(BJ) against ωB97M-V": {"on_each_member's_sign": {"agree": 2, "disagree": 0}, "on_each_pair's_order": {"agree": 1, "disagree": 0}, "mean_difference": 0.4, "mean_absolute_difference_as_percent_of_the_mean_size": 9.0, "mean_absolute_difference_in_changes_between_members_as_percent_of_their_mean_size": 14.6}, "CCSD(T) against ωB97M-V": {"on_each_member's_sign": {"agree": 2, "disagree": 0}, "on_each_pair's_order": {"agree": 1, "disagree": 0}, "mean_difference": 0.3, "mean_absolute_difference_as_percent_of_the_mean_size": 6.7, "mean_absolute_difference_in_changes_between_members_as_percent_of_their_mean_size": 14.6}}}, {"quantity": "the product's shortest bond from the centre to that ligand, in Å", "methods_and_checks": ["B3LYP-D4 in C-PCM water, with no outer waters. Each species' form was chosen by ωB97M-V, allowing for outer waters, and so needn't be its lowest without them, or in another method."], "members": [{"member": "n = 1", "note": "In [TaO(C₂H₄NO₂)(OH)₂(H₂O)].", "B3LYP-D4": 2.087}, {"member": "n = 2", "note": "In [TaO(C₂H₄NO₂)₂(OH)(H₂O)].", "B3LYP-D4": 2.119}]}]}